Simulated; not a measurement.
{"formula": "Bi2AsS2", "space_group": "C2/m", "property": "point defect", "of": {"defect": "Se on S's site", "site": ["S", "4i", 0.4737, 0, 0.7634]}, "method": {"name": "HSE06 supercell at one k-point, with the atoms held where r²SCAN+rVV10 left them after a search in PBEsol, and corrected for its size", "program": "VASP 6.6.1, with our DFT code for the band gap and the permittivities, and pydefect 0.10.1 for the correction", "known_error": "This sort of defect wasn't checked systematically, but donors' levels deeper than 0.1 eV were 0.3 eV from measured ones on average, and anion vacancies' 0.5 eV."}, "notes": ["Charges from +2 to −2 were calculated, in a supercell of 50 atoms whose images lie 10.8 Å apart. There, at one mean-value k-point, away from Γ, VASP relaxed 16 defect structures with PBEsol, and then, with r²SCAN+rVV10, the best at each charge that the defect held. A relaxation stops, often at its first step in the second functional, once it is predicted to gain under 4 meV more in the first or 8 meV in the second, and that gain is counted. One that runs out of steps may have up to 50 meV left. The size correction (after Kumagai and Oba) uses a static permittivity of 17 to 65 by axis, from our DFT code's perturbation theory with r²SCAN. That functional gives this crystal a direct gap of only 0.53 eV, so the permittivity is a rough one, from a coarse k-mesh that avoids the points of high symmetry. Of two sites it is on the one that is lowest at a charge of 0, by 0.01 eV in PBEsol. Its other charges were started only there, and on another site its levels may differ.", "An electron that might trap itself beside it wasn't sought. Only the nearest neighbours are listed, so longer bonds may be left out.", "The remaining notes are on the crystal's structure and ground state.", "Without spin–orbit coupling, the gap in r²SCAN+rVV10 of a compound of Pb, Bi or Po can be far wider than the real one, as it is in PbTe and Bi₂Te₃.", "With spin–orbit coupling a gap in r²SCAN+rVV10 is usually too narrow, so it needn't be nearer the real one than the gap without."], "values": {"host_band_gap_eV": 0.68, "stable_charges": [0], "transition_levels": []}, "structure": {"cell": {"a": 10.841, "b": 4.057, "c": 12.699, "beta": 112.94}, "sites": [["Bi", "4i", 0.087, 0, 0.3975], ["Bi", "4i", 0.2736, 0, 0.8331], ["As", "4i", 0.1152, 0, 0.0088], ["S", "4i", 0.3317, 0, 0.4211], ["S", "4i", 0.4737, 0, 0.7634]], "relaxed_in": "r²SCAN+rVV10", "starting_structure": "a calculated one, made by putting other elements into a structure from the Materials Project or the Crystallography Open Database and relaxing it with the learned potential PET-OMat"}, "ground_state": {"method": "r²SCAN+rVV10", "program": "our DFT code", "energy_above_hull_meV_per_atom": 15, "magnetic_order": "none"}, "notes_on_the_results": {"notes": ["VASP then ran HSE06 on one of the defect's structures and on the perfect cell, with the atoms held. Those are the states that were stable in r²SCAN or might become so, and the hybrid hasn't tested any other charge. The valence-band top is the perfect cell's highest level, moved by r²SCAN's step from its k-point to the true top, and the gap of 0.7 eV is HSE06's by our DFT code. Spin–orbit coupling is left out, and may narrow that gap by up to about 1 eV.", "The defect is neutral at every Fermi level, with no level found in the gap. No positive state was found to be stable in the gap. No negative state was found to be stable in the gap.", "Counting from the valence-band top, the study from r²SCAN+rVV10's energies, in the same gap, has no level in the gap.", "At a charge of 0, it has 3 Bi at 2.77 to 2.88 Å, where S had 3 Bi at 2.64 to 2.77 Å."]}, "run_times": {"this_property": ["Our DFT code, r²SCAN single point, 2 runs (10 atoms): 8 s (36 k-points) and 12 s (180 k-points) on 4 vCPUs (Intel Xeon).", "Our DFT code, r²SCAN single point with band energies, 3 runs (10 atoms): from 14 s (100 k-points, bands at 4 k-points) to 22 s (108 k-points, bands at 39 k-points) on 4 vCPUs, summing to 58 s.", "Our DFT code, HSE06 single point with band energies (10 atoms, 100 k-points, bands at 5 k-points): 4.3 min on 16 vCPUs (AMD EPYC).", "Our DFT code, r²SCAN DFPT permittivity and Born charges with their ground state (10 atoms, 40 k-points): 2.0 min on 16 vCPUs (AMD EPYC).", "Our DFT code, r²SCAN DFPT Γ-point phonons with their ground state (10 atoms, 40 k-points): 7.0 min on 16 vCPUs (AMD EPYC).", "pydefect, finite-size charge corrections, 12 runs: 1 to 3 s each on 4 vCPUs (AMD EPYC), summing to 25 s.", "Its runs, timed or not, include those on the perfect crystal, and the semilocal search for the defect's structures."]}}